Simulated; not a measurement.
{"formula": "Pr3RuCl3", "space_group": "Pnma", "property": "magnetic ground state among collinear orders", "method": {"name": "r²SCAN+rVV10", "program": "our DFT code", "known_error": "On oxides and halides that come out as metals without a U in our tests, it told rightly whether a magnet has a net moment or is an antiferromagnet in 25 of 44, and gave moments to 32 of 38 that have no magnetic order. Its competing phases and elements may have used any of our builds. Put on one zero, their energies agreed within 0.13 meV per atom in nine of ten, but about one magnetic run in fifty ended in another state."}, "notes": ["The moments are spins alone, and a site's is that within a sphere whose radius is about 0.4 of its atom's shortest bond.", "A label such as Pr1 counts that element's sites, in the structure's order.", "Pr is calculated as trivalent, with its 4f electrons held in the core, so their moment and levels are left out. Its PAW file is pslibrary's, regenerated with an added f projector that was set by agreement with VASP.", "Without a U, r²SCAN+rVV10 can turn an insulating oxide or halide with moments into a metal."], "caution": "Some of these results are doubtful; see the notes after them.", "structure": {"cell": {"a": 14.256, "b": 4.017, "c": 12.405}, "sites": [["Pr", "4c", 0.0906, 0.25, 0.1608], ["Pr", "4c", 0.0988, 0.25, 0.673], ["Pr", "4c", 0.3526, 0.25, 0.9129], ["Ru", "4c", 0.0145, 0.25, 0.4034], ["Cl", "4c", 0.0482, 0.25, 0.902], ["Cl", "4c", 0.2661, 0.25, 0.28], ["Cl", "4c", 0.283, 0.25, 0.5556]], "relaxed_in": "r²SCAN+rVV10", "starting_structure": "a measured one from the Crystallography Open Database"}, "values": {"magnetic_order_without_4f_moments": "antiferromagnetic", "kind_of_order_is_decided_in_this_method": true, "net_moment_without_4f_moments_μB_per_formula_unit": 0.0, "site_moments_without_4f_moments_μB": {"Pr1": [0.14, -0.14], "Pr2": [0.03, -0.03], "Pr3": [0.02, -0.02], "Ru": [0.01, -0.01], "Cl1": [0.01, -0.01], "Cl2": [0.01, -0.01], "Cl3": [0.02, -0.02]}, "list_of_orders": [{"order": "the ground state's order (spins opposed in none of the Pr1–Pr1 pairs at 5.16 Å and all at 7.46 Å)", "energy_meV_per_magnetic_atom": -9.2}, {"order": "spins opposed in none of the Pr1–Pr1 pairs at 5.16 Å and half at 7.46 Å", "energy_meV_per_magnetic_atom": -2.2}, {"order": "parallel spins", "energy_meV_per_magnetic_atom": 0}]}, "ground_state": {"method": "r²SCAN+rVV10", "program": "our DFT code", "energy_above_hull_meV_per_atom": 0}, "notes_on_the_results": {"notes": ["By their coarse meshes of k-points, the list's energies can be several meV off.", "Its only moments lie outside the 4f shells of Pr. The real crystal's order would be set by the 4f moments, which are left out.", "Learned potentials relaxed some other structures of this formula and put them higher, and DFT didn't calculate them, so one may still be lower.", "Spins are parallel out to 5.16 Å, and opposed in all of the Pr1–Pr1 pairs at 7.46 Å and in none at 7.67 Å. Each spin is spread over several atoms or lies between them. The spin density's absolute value adds up to 0.79 μB per formula unit, and the moments within atomic spheres, without their signs, to 0.23. The state that counts as parallel spins has a net moment of 0.44 μB per formula unit, though part of that state's own spin density is opposed, so that its absolute value adds up to 0.77. DFT often gives a metal weak moments, outside its 4f shells, that the real one lacks, so this one's may not be real. In the real crystal, ordered 4f spins can induce such weak moments, and set their order.", "This is the lowest state found from 17 collinear starts. The list's distances and energies, per magnetic atom, are from rougher runs with fewer k-points, on the structure relaxed from parallel spins. With the full k-points, and relaxed only where that promised a gain, this state lies 5.1 meV per magnetic atom below parallel spins. Relaxing this order promised next to no gain, so its structure is the one to which the parallel start relaxed. Most of the moment lies outside the spheres of the atoms that count as magnetic, so these energies aren't couplings between those atoms' spins. The list leaves out the starts that lost their opposed spins, or that were compared only on other k-points, and some higher states. On the structure relaxed from parallel spins, this order lies 5.1 meV per magnetic atom below them with the full k-points, and 5.0 below them with a finer mesh. The atoms that count as magnetic here are 1/3 of the Pr."]}}